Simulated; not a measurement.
{"formula": "AgCu2IrCl8", "space_group": "P-1", "property": "band gap", "method": {"name": "HSE06, without phonons or spin–orbit coupling", "program": "dft", "known_error": "In our tests on 44 magnetic insulators of 3d metals, HSE06 missed the measured gap, mostly an edge of absorption, by 0.7 eV on average, and was usually too wide."}, "notes": ["Whether the gap is direct is judged in the zone of the magnetic cell, which is twice as large as the crystal's primitive cell and folds its bands.", "HSE06 with spin–orbit coupling isn't set up here for magnets.", "Spin–orbit coupling, which is left out, may change this gap.", "The remaining notes are on the crystal's structure and ground state.", "r²SCAN binds monovalent Cu in halides too weakly against divalent Cu and the metal, by 0.3 to 0.5 eV for each Cu atom in our tests against measurement. So it makes the real CuCl, CuBr and CuI unstable, and halides with less Cu too stable.", "Without a U, r²SCAN can turn an insulating oxide or halide with moments into a metal.", "r²SCAN can give a metal moments that are too large, or that the real one lacks, and can choose the wrong order."], "values": {"band_gap_eV": 0.46, "gap_type": "indirect, but nearly direct", "least_direct_gap_eV": 0.48, "band_gap_with_spin_orbit_eV": null, "sizes_of_the_largest_moments_within_atomic_spheres_μB": {"Cu": 0.6}}, "structure": {"cell": {"a": 5.94, "b": 6.604, "c": 7.874, "alpha": 68.12, "beta": 86.52, "gamma": 72.9}, "sites": [["Ag", "1a", 0, 0, 0], ["Cu", "2i", 0.4535, 0.3289, 0.1955], ["Ir", "1b", 0, 0, 0.5], ["Cl", "2i", 0.0924, 0.1906, 0.6715], ["Cl", "2i", 0.0903, 0.2616, 0.2275], ["Cl", "2i", 0.3877, 0.7659, 0.5279], ["Cl", "2i", 0.4312, 0.721, 0.067]], "relaxed_in": "r²SCAN", "starting_structure": "a calculated one from the Alexandria database"}, "ground_state": {"method": "r²SCAN", "program": "dft", "energy_above_hull_meV_per_atom": 50, "band_gap_eV": 0.0, "band_gap_with_spin_orbit_eV": 0.0, "magnetic_order": "antiferromagnetic"}, "run_times": {"this_property": ["HSE06 single point with band energies, 3 runs (24 atoms, 30 k-points, spin-polarised): from 77 s to 3.2 min (both of those: bands at 13 k-points) on 32 vCPUs (Intel Xeon), summing to 6.4 min.", "PBEsol+U single point, 2 runs (24 atoms, 6 k-points, spin-polarised): 8 to 15 s each on 4 vCPUs (Intel Xeon).", "PBEsol+U search for the lowest filling of the orbitals (24 atoms, 6 k-points, spin-polarised, light settings): 71 s on 4 vCPUs (Intel Xeon).", "Together these used 3.5 vCPU-hours."]}}